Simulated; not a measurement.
{"formula": "Ti2RuAl3", "space_group": "P6_3/mmc", "property": "Mössbauer parameters", "of": {"nucleus": "99Ru"}, "method": {"name": "r²SCAN", "program": "dft", "known_error": "In our tests its isomer shifts missed 11 measured ones by 0.06 mm/s on average, of a range of 1.9."}, "notes": ["The parameters are for atoms at rest. Velocities are for the γ ray of 89.4 keV. The coupling is eQVzz, for the excited level's tabulated quadrupole moment Q of +231 mb (Stone, IAEA, INDC(NDS)-0833, 2021).", "The hyperfine field rests on the calculated magnetic order, leaves out its orbital and dipolar parts, which can be as large, and isn't given as a value. In our tests on two oxides, with parallel spins, it was 0.9 and 2.9 times the measured one.", "The isomer shift is against Ru metal, from the density at the nucleus by a straight line that is fitted to the measured shifts of 11 sites. Four of those are complex ions, which we calculated in salts of our own choice. We haven't compared this nucleus's calculated couplings with measured ones.", "The gradients are those of the magnetic state, whose order, uneven filling of the orbitals or slight distortion can give a site a gradient or an asymmetry that the structure's symmetry forbids."], "caution": "The crystal's structure or ground state is in some doubt; see the notes after the results.", "structure": {"cell": {"a": 5.111, "c": 8.18}, "sites": [["Ti", "4f", "1/3", "2/3", 0.0561], ["Ru", "2a", 0, 0, 0], ["Al", "6h", 0.8323, 0.6646, 0.25]], "relaxed_in": "r²SCAN", "starting_structure": "a calculated one from the Alexandria database"}, "values": {"sites": {"Ru": {"isomer_shift_mm_per_s": -0.12, "quadrupole_coupling_mm_per_s": 0.15, "Vzz_1e21_V_per_m2": 2.0, "asymmetry": 0, "Vzz_axis": "along c", "contact_hyperfine_field_T": null}}}, "ground_state": {"method": "r²SCAN", "program": "dft", "energy_above_hull_meV_per_atom": 64, "magnetic_order": "ferromagnetic"}, "notes_on_the_results": {"notes": ["At Ru the calculation gives a contact hyperfine field of −7.0 T, counted as positive along the crystal's net spin moment.", "By Löwdin's projections, Ru's d orbitals hold 7.56 electrons, and dxy + dx²−y² − (dxz + dyz)/2 − dz² is −0.10, with z along the axis of Vzz. These counts move charge from anions to cations, so they compare only between sites with like neighbours, and to about 0.03 electron. A positive imbalance makes Vzz more positive, but uneven p orbitals, which aren't counted, often outweigh it.", "The remaining notes are on the crystal's structure and ground state.", "DFT often gives a metal weak moments that the real one lacks, so this one's may not be real."]}, "run_times": {"this_property": ["r²SCAN single point with electric field gradients, 2 runs (12 atoms, spin-polarised): 12 s (600 k-points) and 28 s (1,352 k-points) on 16 vCPUs (AMD EPYC).", "r²SCAN single point (12 atoms, 600 k-points, spin-polarised): 14 s on 16 vCPUs (AMD EPYC).", "Together these used 14 vCPU-minutes."]}}